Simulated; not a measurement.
{"series": "Knocking Cu, kicked with any ligands of its own, off bare Cu(111), along the normal, after a modification (added H)", "what_changes": "the coverage, and with it the site", "about": "These values are gathered from the members' own records, and the series may have further members that aren't given here. A pair of members is compared in the methods that have both. The methods disagree on it if two put it in opposite orders, each by more than any stated margin, and it's otherwise too close to tell if one is within that margin. Signs are counted likewise. A percentage is null where the mean size is within the margin. Agreement between methods doesn't show that they're right.", "quantities": [{"quantity": "the least kick that takes it off, in eV", "methods_and_checks": ["Molecular dynamics in r²SCAN in VASP, on few k-points, with each threshold found to within 3%. Where surfaces are compared, each has one site, chosen for its few bonds to the host, and beside a foreign atom if any is. It needn't be the easiest site. A group's atoms all get the same velocity, and the threshold for a recoil of just one of them could be quite different. A sample was searched again in other functionals. Three thresholds in r²SCAN were checked against electron-beam damage. A threshold's largest part is the energy to free an atom, which was checked by 24 elements' cohesive energies, without zero-point or spin–orbit terms. In r²SCAN those are a mean of 0.36 eV (6%) off, and the differences between elements 0.51 eV (25%), of which 94% have the right sign. The three thresholds meet the marks that were set beforehand, but those differences miss theirs, of 20%, so a comparison between elemental solids is rough."], "members": [{"member": "none: Cu from atom 48, with 9 bonds to Cu", "note": "Its own record lists doubts.", "r²SCAN": 5.03}, {"member": "1 in the cell, or 1.5 per nm²: Cu from atom 48, with 10 bonds to Cu and H", "note": "CuH leaves.", "r²SCAN": 4.72}, {"member": "3 in the cell, or 4.6 per nm²: Cu from atom 52, with 11 bonds to Cu and H", "r²SCAN": 5.33}, {"member": "4 in the cell, or 6.1 per nm²: Cu from atom 48, with 11 bonds to Cu and H", "note": "CuH leaves. It probably has to squeeze past another atom. Its own record lists doubts.", "r²SCAN": 5.18}, {"member": "6 in the cell, or 9.1 per nm²: Cu from atom 48, with 11 bonds to Cu and H", "note": "It probably has to squeeze past another atom.", "r²SCAN": 5.21}, {"member": "9 in the cell, or 13.7 per nm²: Cu from atom 52, with 12 bonds to Cu and H", "r²SCAN": 5.5}, {"member": "12 in the cell, or 18.2 per nm²: Cu from atom 48, with 12 bonds to Cu and H", "note": "It probably has to squeeze past another atom.", "r²SCAN": 5.6}, {"member": "18 in the cell, or 27.3 per nm²: Cu from atom 36, with 13 bonds to Cu and H", "note": "CuH leaves. It probably has to squeeze past another atom. Its own record lists doubts.", "r²SCAN": 5.87}]}, {"quantity": "the frozen removal energy, in eV", "methods_and_checks": ["In VASP, on few k-points. The energy to take the kicked atoms far away with every atom frozen, theirs and the slab's, as single points on the r²SCAN structure. The slab and the free atoms are each neutral, and each the lowest that a few starting spins led to. The other methods start from r²SCAN's electronic states, and only rVV10 has long-range dispersion. Nothing relaxes, so it's more than a desorption energy. It can't be measured."], "members": [{"member": "none: Cu from atom 48, with 9 bonds to Cu", "note": "Its own record lists doubts.", "r²SCAN": 4.69, "r²SCAN+rVV10": 4.95, "PBEsol": 4.92, "RPBE": 3.53}, {"member": "1 in the cell, or 1.5 per nm²: Cu from atom 48, with 10 bonds to Cu and H", "r²SCAN": 4.82, "r²SCAN+rVV10": 5.09, "PBEsol": 5.09, "RPBE": 3.64}, {"member": "3 in the cell, or 4.6 per nm²: Cu from atom 52, with 11 bonds to Cu and H", "r²SCAN": 4.97, "r²SCAN+rVV10": 5.23, "PBEsol": 5.26, "RPBE": 3.78}, {"member": "4 in the cell, or 6.1 per nm²: Cu from atom 48, with 11 bonds to Cu and H", "note": "Its own record lists doubts.", "r²SCAN": 5.05, "r²SCAN+rVV10": 5.31, "PBEsol": 5.33, "RPBE": 3.85}, {"member": "6 in the cell, or 9.1 per nm²: Cu from atom 48, with 11 bonds to Cu and H", "r²SCAN": 4.99, "r²SCAN+rVV10": 5.25, "PBEsol": 5.28, "RPBE": 3.78}, {"member": "9 in the cell, or 13.7 per nm²: Cu from atom 52, with 12 bonds to Cu and H", "r²SCAN": 5.24, "r²SCAN+rVV10": 5.5, "PBEsol": 5.52, "RPBE": 4.03}, {"member": "12 in the cell, or 18.2 per nm²: Cu from atom 48, with 12 bonds to Cu and H", "r²SCAN": 5.32, "r²SCAN+rVV10": 5.58, "PBEsol": 5.56, "RPBE": 4.03}, {"member": "18 in the cell, or 27.3 per nm²: Cu from atom 36, with 13 bonds to Cu and H", "note": "Its own record lists doubts.", "r²SCAN": 4.82, "r²SCAN+rVV10": 5.07, "PBEsol": 5.09, "RPBE": 3.6}], "agreement": {"margin": 0.1, "all methods": {"on_each_member's_sign": {"agree": 8, "disagree": 0}, "on_each_pair's_order": {"agree": 22, "disagree": 0, "too_close_to_tell": 6}}, "r²SCAN+rVV10 against r²SCAN": {"on_each_member's_sign": {"agree": 8, "disagree": 0}, "on_each_pair's_order": {"agree": 23, "disagree": 0, "too_close_to_tell": 5}, "mean_difference": 0.26, "mean_absolute_difference_as_percent_of_the_mean_size": 5.2, "mean_absolute_difference_in_changes_between_members_as_percent_of_their_mean_size": 1.9}, "PBEsol against r²SCAN": {"on_each_member's_sign": {"agree": 8, "disagree": 0}, "on_each_pair's_order": {"agree": 23, "disagree": 0, "too_close_to_tell": 5}, "mean_difference": 0.269, "mean_absolute_difference_as_percent_of_the_mean_size": 5.4, "mean_absolute_difference_in_changes_between_members_as_percent_of_their_mean_size": 9.8}, "RPBE against r²SCAN": {"on_each_member's_sign": {"agree": 8, "disagree": 0}, "on_each_pair's_order": {"agree": 22, "disagree": 0, "too_close_to_tell": 6}, "mean_difference": -1.21, "mean_absolute_difference_as_percent_of_the_mean_size": 24.2, "mean_absolute_difference_in_changes_between_members_as_percent_of_their_mean_size": 16.3}}}]}